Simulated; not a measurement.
{"formula": "SrCaO2", "space_group": "I4_1/amd", "property": "point defect", "of": {"defect": "La on Ca's site"}, "method": {"name": "HSE06 supercell at one k-point, with the atoms held where r²SCAN left them after a search in PBEsol, and corrected for its size", "program": "VASP 6.6.1, with our DFT code for the band gap and the permittivities, and pydefect 0.10.1 for the correction"}, "notes": ["Charges from +1 to −1 were calculated, in a supercell of 64 atoms whose images lie 10.0 Å apart. There, at one mean-value k-point, away from Γ, VASP relaxed eight defect structures with PBEsol, and then, with r²SCAN, the best at each charge that the defect held. A relaxation stops, often at its first step in the second functional, once it is predicted to gain under 4 meV more in the first or 8 meV in the second, and that gain is counted. One that runs out of steps may have up to 50 meV left. The size correction (after Kumagai and Oba) uses a static permittivity of 16 to 22 by axis.", "Only the nearest neighbours are listed, so longer bonds may be left out.", "The remaining notes are on the crystal's structure and ground state.", "The gap in r²SCAN is typically 20 to 30% too narrow, by our tests."], "caution": "Some of these results are doubtful; see the notes after them.", "values": {"host_band_gap_eV": 5.02, "stable_charges": [1, 0], "further_charges_may_be_stable": true, "transition_levels": [{"charges": "+1/0", "above_valence_band_eV": null, "below_conduction_band_eV": null}]}, "structure": {"origin_choice": 2, "cell": {"a": 5, "c": 9.926}, "sites": [["Sr", "4a", 0, 0.75, 0.125], ["Ca", "4b", 0, 0.25, 0.375], ["O", "8e", 0, 0.25, 0.1351]], "relaxed_in": "r²SCAN", "starting_structure": "a calculated one from the Alexandria database"}, "ground_state": {"method": "r²SCAN", "program": "our DFT code", "energy_above_hull_meV_per_atom": 35, "magnetic_order": "none"}, "notes_on_the_results": {"notes": ["VASP then ran HSE06 on three of the defect's structures and on the perfect cell, with the atoms held. Those are the states that were stable in r²SCAN or might become so, with any other spin that lay lowest in PBEsol but that neither of the two could hold, and the hybrid hasn't tested any other charge. The valence-band top is the perfect cell's highest level, moved by r²SCAN's step from its k-point to the true top, and the gap of 5.0 eV is HSE06's by our DFT code.", "A carrier is widely spread in the hybrid. In so small a cell its exchange with itself and the size correction then make its level too deep, so that isn't settled.", "As the Fermi level rises through the gap, the defect's charge goes from +1 to 0. (+1/0) isn't settled, and came out 4.98 eV above the valence-band top and 0.03 eV below the conduction-band bottom. No negative state was found to be stable in the gap (though the crossing (0/−1) lies only 0.18 eV inside the conduction band).", "Counting from the valence-band top, the study from r²SCAN's energies, in the same gap, has (+1/0) shallow, about 0.019 eV from the conduction-band bottom by a hydrogen-like model.", "At a charge of +1, it has 6 O at 2.40 to 2.48 Å, where Ca had 6 O at 2.38 to 2.50 Å. At a charge of 0, with one unpaired electron, it has 6 O at 2.40 to 2.52 Å, where Ca had 6 O at 2.38 to 2.50 Å.", "At a charge of 0 a carrier has a wide orbital, which in so small a cell gains up to 0.13 eV too much by exchange with itself, so it may be bound that much less.", "Where La has a partly filled d or f shell, its levels are less sure, since its structures and spins come from semilocal functionals, and a hybrid too can misplace such a shell. At a charge of −1 the extra electrons spread widely from each of the search's usual starting structures that settled in PBEsol, whose conduction band lies too low. So three distorted starting structures were relaxed again at a k-point where that band lies 0.76 eV higher. None gave a settled structure with those electrons localised in the gap. A DX centre isn't ruled out.", "HSE06 often makes so wide a gap too narrow, by a few tenths of an eV or, in the widest, by over 2 eV, so levels may lie further from one edge or both than is given, and one just inside the true gap may be missed.", "The remaining notes are on the crystal's structure and ground state.", "Another structure of this formula, one from Alexandria in space group R-3m, lies 6 meV per atom below the crystal."], "on_the_method": {"known_error": "Twenty donors' levels were 0.13 eV from measured ones on average, but the eight deeper than 0.1 eV were 0.3 off and the worst 1.2."}}, "run_times": {"this_property": ["Our DFT code, r²SCAN single point (8 atoms, 75 k-points): 4 s on 4 vCPUs (AMD EPYC).", "Our DFT code, HSE06 single point with band energies (8 atoms, 75 k-points, bands at 1 k-point): 17 s on 16 vCPUs (AMD EPYC).", "Our DFT code, r²SCAN single point with band energies (8 atoms, 147 k-points, bands at 4 k-points): 5 s on 4 vCPUs (AMD EPYC).", "Our DFT code, r²SCAN DFPT Γ-point phonons, permittivity and Born charges with their ground state (8 atoms, 75 k-points, further k-points of its own for the field's response): 26 s on 4 vCPUs (AMD EPYC).", "pydefect, finite-size charge corrections, 11 runs: 2 to 3 s each on 4 vCPUs (AMD EPYC), summing to 24 s.", "Its runs, timed or not, include those on the perfect crystal, and the semilocal search for the defect's structures."]}}